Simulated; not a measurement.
{"material": "Fd-3m C(111) on I4/mmm WSi₂(110)", "what": "A dielectric film's permittivity, and the inverse capacitance of its ideal interface, calculated in r²SCAN+rVV10", "check_against_measurements": "The interface capacitance from this method failed its check against measurements, so it is only an ideal, abrupt interface's and shouldn't be taken for a real device's. On six measured capacitors it did worse than guessing, being about 60 m²/F too low for two of amorphous Al₂O₃, for which sapphire stood in, and from 7 too low to 9 too high for the others. The permittivities were far better than guessing, but also missed the bars that were set beforehand: the static one through a few crystals with soft modes, and the electronic one narrowly.", "cell": {"method": "Both lattices are from r²SCAN+rVV10 in VASP, and the electrode is strained to fit the film. This is the pair's smallest fit, whose faces needn't be those that would grow. The learned potential PET-MAD, with D3's dispersion, relaxed 32 placings and chose the endings and how the two lie. r²SCAN+rVV10 in our DFT code then relaxed the stack to 0.01 eV/Å, within any symmetry that it nearly had, and with the electrode's last 3 Å held where that potential left it. The DFT runs have no spin. It wasn't searched for unstable modes, and nothing tests whether the two would react.", "film": {"bulk_lattice_lengths_A": [3.559, 3.559, 3.559], "atoms": 69, "thickness_between_outer_atoms_A": 22.2, "plane_at_the_interface_before_relaxing": "3 C"}, "electrode": {"bulk_lattice_lengths_A": [3.204, 3.204, 7.795], "atoms": 15, "thickness_between_outer_atoms_A": 9.5, "plane_at_the_interface_before_relaxing": "1 W and 2 Si", "strain_in_the_plane": "−3.1% and −3.8%"}, "shortest_distance_across": "2.01 Å, from the electrode's Si to the film's C"}, "warnings": ["Hydrogen closes the film's outer face."], "with_frozen_ions": {"method": "r²SCAN+rVV10, with electrons and then holes drawn in by a charged sheet over the film. The ions are frozen.", "program": "our DFT code", "no_value": "The gate changed the filling of the film's own levels by more than our limit, which is 2% of the added carriers, with both electrons and holes. That says nothing of a real stack's leakage, since this functional's gaps are too narrow and the levels may belong to the film's cut faces."}, "bulk_crystal": {"method": "The dielectric response of the film's bulk crystal in r²SCAN+rVV10, along the film's normal, at 0 K and in a fixed cell", "program": "our DFT code", "known_error": "Against measurements, the electronic value was 5% too high on average (41 crystals). The static one was a median of 5% off (43), but up to 60% too high where a mode is soft, and over three times too high in rutile.", "pressure_at_this_lattice_GPa": -0.5, "static_permittivity": 5.79, "electronic_permittivity": 5.79}, "structure": {"about": "As relaxed above. The first 69 atoms are the film's.", "cell_in_the_plane_A": [[0.0, 4.359], [-3.775, -2.179]], "symbols": "C C C C C C C C C C C C C C C C C C C C C C H C C C C C C C C C C C C C C C C C C C C C C H C C C C C C C C C C C C C C C C C C C C C C H W Si Si W Si Si W Si Si W Si Si W Si Si", "positions_A": "-2.49 0.01 38.48; -1.23 0.74 37.99; -1.23 0.74 36.45; -2.49 1.47 35.93; -2.49 1.47 34.39; -2.49 0.01 33.88; -2.49 0.01 32.34; -1.23 0.74 31.82; -1.23 0.74 30.28; -2.49 1.47 29.77; -2.49 1.47 28.23; -2.49 0.01 27.72; -2.49 0.01 26.18; -1.24 0.74 25.66; -1.24 0.74 24.12; -2.49 1.47 23.61; -2.49 1.47 22.07; -2.49 0.01 21.56; -2.49 0.01 20.01; -1.23 0.74 19.50; -1.22 0.75 17.94; -2.48 1.47 17.48; -2.49 0.01 39.59; -3.75 -2.17 38.48; -2.49 2.92 37.99; -2.49 2.92 36.45; -3.75 -0.71 35.93; 0.02 1.47 34.39; 0.02 0.01 33.88; 0.02 0.01 32.34; -2.49 -1.44 31.82; -2.49 -1.44 30.28; 0.02 1.47 29.77; 0.02 1.47 28.23; 0.02 0.01 27.72; 0.02 0.01 26.18; -2.49 -1.44 25.66; -2.49 -1.44 24.12; 0.02 1.47 23.61; 0.02 1.47 22.07; 0.02 0.01 21.56; 0.03 0.01 20.01; -2.49 -1.44 19.50; -2.49 2.93 17.93; 0.03 1.47 17.41; -3.75 2.19 39.59; -1.23 2.19 38.48; -3.75 0.74 37.99; -3.75 0.74 36.45; -1.23 3.65 35.93; -1.23 -0.71 34.39; -1.23 2.19 33.88; -1.23 2.19 32.34; 0.02 2.92 31.82; 0.02 2.92 30.28; -1.23 -0.71 29.77; -1.23 -0.71 28.23; -1.23 2.19 27.72; -1.24 2.19 26.18; 0.02 2.92 25.66; 0.02 2.92 24.12; -1.24 -0.71 23.61; -1.23 -0.71 22.07; -1.23 2.19 21.56; -1.23 2.19 20.01; 0.02 2.92 19.50; 0.03 2.92 17.93; -1.23 -0.70 17.48; -1.23 2.19 39.59; 0.00 1.45 6.20; -1.27 -0.71 6.00; -2.51 1.43 6.00; -1.89 0.36 8.43; -3.14 2.53 8.36; -0.63 2.55 8.36; 0.00 1.45 10.67; -1.25 3.63 10.69; -2.52 1.46 10.69; -1.87 0.37 12.95; -3.12 2.53 12.99; -0.62 2.57 12.99; -3.72 -0.70 15.11; -1.20 3.65 15.48; -2.47 1.50 15.48"}, "run_times": ["structure search with the learned potential PET-MAD and D3 (84 atoms): 255 s on 16 vCPUs (AMD EPYC).", "r²SCAN+rVV10 relaxation of the stack in our DFT code (84 atoms): 162 s on 16 vCPUs (AMD EPYC).", "r²SCAN+rVV10 gating of the stack with frozen ions in our DFT code, 2 runs (84 atoms): 144 to 157 s each on 16 vCPUs (AMD EPYC).", "r²SCAN+rVV10 dielectric response of the bulk crystal in our DFT code (2 atoms): 11 s on 16 vCPUs (AMD EPYC)."]}